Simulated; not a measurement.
{"formula": "Na2H2P2O7", "space_group": "Fddd", "property": "elastic stiffness", "method": {"name": "r²SCAN, from the stresses under small strains with the atoms relaxed, at 0 K", "program": "dft", "known_error": "In our tests of r²SCAN on semiconductors and insulators without moments, the bulk modulus was typically 6% from the measured one (167 crystals), and the shear modulus 4%, mostly too high (57)."}, "notes": ["The remaining notes are on the crystal's structure and ground state.", "The gap in r²SCAN is typically 20 to 30% too narrow, by our tests."], "caution": "Some of these results are doubtful; see the notes after them.", "structure": {"origin_choice": 2, "cell": {"a": 6.839, "b": 12.273, "c": 27.235}, "sites": [["Na", "32h", 0.0253, 0.2668, 0.4235], ["H", "16f", 0.125, 0.4465, 0.125], ["H", "16g", 0.125, 0.125, 0.5084], ["P", "32h", 0.0328, 0.018, 0.302], ["O", "16g", 0.125, 0.125, 0.2776], ["O", "32h", 0.0288, 0.0442, 0.7439], ["O", "32h", 0.0674, 0.2867, 0.3339], ["O", "32h", 0.101, 0.3047, 0.6685]], "relaxed_in": "r²SCAN", "starting_structure": "a measured one from the Crystallography Open Database"}, "values": {"bulk_modulus_GPa": null, "shear_modulus_GPa": null, "young_modulus_GPa": null, "poisson_ratio": null, "elastically_stable": null, "elastic_constants_GPa": null, "density_g_per_cm3": 2.58}, "ground_state": {"method": "r²SCAN", "program": "dft", "energy_above_hull_meV_per_atom": 0, "magnetic_order": "none"}, "notes_on_the_results": {"notes": ["A strain of about 1% moves atoms by up to 0.18 Å, and that cell ends about 4 meV per atom below the relaxed crystal. So the crystal is unstable, or only a small barrier keeps it from a lower structure, and there are no reliable elastic constants. Atoms of the site H1, counting that element's sites in the structure's order, move furthest, one of them roughly along c, under the strain ε₁ = +1%, ε₄ = +1.5% (x along a and y in the plane of a and b).", "A linear fit to the stresses all the same gives, in GPa, C₁₁ = 94.9, C₁₂ = 47.7, C₁₃ = 25.3, C₂₂ = 122, C₂₃ = 19.1, C₃₃ = 97.2, C₄₄ = −12.9, C₅₅ = 17.1, C₆₆ = 40.4 (atoms relaxed under strains of about 1%, x along a and y in the plane of a and b). By those the crystal would be mechanically unstable, but such a fit can't show that it is. These numbers may be far off, and don't count as results.", "That fit includes the lower structure's stress, so its numbers aren't this crystal's."]}, "run_times": {"this_property": ["r²SCAN relaxation in a fixed cell for the elastic constants, 6 runs (52 atoms, 48 k-points): from 62 s (11 steps) to 89 s (10 steps) on 16 vCPUs, summing to 7.4 min."]}}